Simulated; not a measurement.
{"material": "amorphous SiO₂/largely crystalline HfO₂ with an oxide layer of 75% La and 25% B", "family": "dipole layers between amorphous silica and largely crystalline hafnia", "design": {"dopant": "B", "codopant": "La", "share": 75}, "added_cations_1e14_per_cm2": {"B": 1.81, "La": 5.44}, "method": "Learned potentials made this structure. NEP89 quenched the two films, and PET-MAD relaxed them, and then, with every mass set to 25 u, melted the middle of the stack at 5000 K, held it at 3200 K for 4.5 ps, cooled it to 1400 K in 9 ps and then to 100 K, and relaxed it. r²SCAN at 500 eV (PAW, Γ point, dipole correction) then relaxed it for up to 12 steps, towards 0.12 eV/Å. Atoms tagged 0 stayed where the potentials put them, and those tagged 2 moved as one body. The undoped stacks' and crystalline oxides' values were calculated beforehand in the DFT code, with the same PAW files. A threshold shift is the vacuum step of a blank, which is the same stack with a layer of HfO₂, less this stack's.", "check_against_measurements": "This method missed its check: for six elements, differences between mean shifts were 0.32 V off, where 0.25 was allowed and predicting no change gives 0.44. That supports a large change's direction, and not its size. The other quantities are unchecked.", "limits": "There is no silicon channel, gate metal or fixed charge, and the layer was put at the interface by hand. The potentials have no explicit long-range electrostatics. PET-MAD's energies favour large dipoles more than r²SCAN's do, so it probably exaggerates differences between layers. The slab's free faces can set its gap. The melt's height is fixed by an assumed volume for each oxide, which the added thickness mostly repeats.", "note": "This is one small glass. Its step scatters from glass to glass by 0.6 to 1.2 V, depending on the layer, so only the mean of many is a prediction. A state's shares are as the DFT code divides it among the atoms, and another division would give other shares.", "zero_of_the_shifts": "The blank only adds HfO₂ to HfO₂, which should shift nothing, yet its vacuum step lies 0.26 ± 0.05 V from that of the stack with no layer, for an unknown cause. So the zero of these shifts is unsure by about that much, and those from the blank were mostly more negative than the measured ones.", "threshold_shift_of_all_cells_V": {"mean": -0.609, "standard_error": 0.068, "cells": 127, "mean_from_the_stack_with_no_layer": -0.345}, "r2SCAN": {"vacuum_step_hafnia_less_silica_eV": -1.24, "slab_gap_eV": 3.559, "highest_filled_state_shares": {"O": 0.92, "Si": 0.0, "Hf": 0.01, "B": 0.01, "La": 0.06}, "lowest_empty_state_shares": {"O": 0.4, "Si": 0.0, "Hf": 0.6, "B": 0.0, "La": 0.0}, "threshold_shift_V": 0.149, "largest_force_left_eV_per_angstrom": 0.106, "dopants": {"B": {"effective_coordination_number": 2.89, "oxygen_bond_angstrom": 1.37, "share_of_its_oxygens_on_Si": 0.0, "share_of_its_oxygens_on_Hf": 0.4}, "La": {"effective_coordination_number": 4.86, "oxygen_bond_angstrom": 2.39, "share_of_its_oxygens_on_Si": 0.18, "share_of_its_oxygens_on_Hf": 0.68}}, "Si_O_Si_bridges": 46, "oxygens_on_one_Si": 4, "O_O_bonds": 0}, "structure_from_the_learned_potentials": {"cell_angstrom": [10.5, 10.5, 30.0], "elements": "O O O Si O O Si Si O O O O O O Si O O Si Si O O O Si O O Si Si Si Si O O O Si Si O O O O O O O O O Si O Si O O O O O O Si Si Si O Si O Si O Si O O Si O Si Si O O O O O O O Hf Hf O O O Hf O O O Hf O Hf Hf O O O O Hf O Hf O O Hf O Hf O Hf O O Hf O Hf O O O O O O Hf O O O O Hf Hf Hf O O O O O Hf O Hf O O O Hf Hf Hf O O Hf O Hf O O O O O B O O O O B O La La O La O La O O La La O O O", "tags": "01010100010011000111100111110000001010000111001100110011100000001111001121211112211112222111111121111222212212222111221122211112121121122122112111111111111111111111", "positions_angstrom": [[1.491, 1.993, 9.049], [2.182, 3.845, 10.673], [9.067, 2.102, 5.543], [4.723, 8.798, 12.139], [9.126, 8.83, 7.7], [7.896, 3.98, 20.854], [10.117, 4.784, 8.424], [3.852, 3.66, 6.712], [1.049, 8.034, 7.767], [4.905, 8.35, 10.569], [8.272, 7.332, 5.7], [5.706, 0.946, 8.27], [7.923, 1.607, 12.163], [0.533, 10.091, 9.044], [5.2, 6.271, 7.326], [8.322, 10.027, 5.505], [3.523, 3.583, 8.272], [0.881, 0.796, 10.009], [8.914, 4.93, 12.337], [10.425, 4.286, 12.366], [8.979, 6.62, 12.212], [2.605, 4.09, 5.8], [10.39, 8.672, 8.703], [1.959, 0.361, 11.166], [0.684, 8.263, 12.264], [7.101, 2.86, 11.32], [8.646, 0.344, 11.381], [0.977, 4.747, 11.208], [1.323, 4.971, 6.174], [8.034, 4.657, 5.897], [4.728, 7.453, 6.32], [4.507, 6.543, 8.774], [7.152, 0.854, 9.021], [3.943, 8.838, 6.616], [2.431, 7.729, 10.196], [4.949, 4.838, 6.622], [10.398, 4.986, 9.995], [9.481, 3.463, 7.72], [6.614, 1.457, 5.824], [8.233, 0.871, 7.802], [0.058, 4.29, 5.434], [7.654, 10.331, 10.164], [8.927, 9.404, 12.128], [3.861, 7.883, 9.428], [1.112, 4.947, 7.802], [1.286, 8.006, 6.155], [7.08, 2.288, 9.814], [3.822, 1.936, 10.376], [4.82, 10.1, 6.19], [6.773, 6.34, 7.588], [5.833, 3.139, 12.211], [9.863, 7.933, 10.05], [9.26, 3.594, 6.103], [5.319, 1.043, 6.68], [2.8, 2.874, 9.525], [3.267, 8.134, 12.666], [3.386, 1.052, 11.68], [9.29, 6.03, 7.785], [9.034, 8.709, 6.076], [0.013, 8.662, 5.426], [8.076, 6.075, 6.704], [2.578, 8.879, 5.766], [1.52, 6.485, 5.677], [8.101, 0.973, 6.179], [3.683, 0.017, 16.401], [2.064, 7.538, 11.765], [9.679, 8.023, 11.66], [4.48, 10.41, 12.036], [3.565, 8.89, 8.195], [4.25, 2.17, 6.284], [3.018, 1.791, 13.055], [9.861, 1.323, 14.059], [6.936, 5.414, 23.867], [9.67, 3.863, 19.007], [4.223, 5.651, 23.967], [4.006, 5.321, 20.292], [5.146, 7.067, 19.892], [8.553, 0.1, 19.618], [4.909, 5.431, 14.451], [4.34, 1.748, 24.006], [8.247, 0.3, 24.009], [5.341, 3.684, 20.412], [7.178, 2.226, 18.566], [9.066, 8.781, 19.88], [5.754, 7.176, 16.459], [7.005, 7.342, 23.181], [1.441, 3.607, 22.398], [5.302, 7.364, 24.4], [0.021, 3.532, 23.986], [0.131, 1.814, 18.731], [5.757, 9.252, 18.597], [4.067, 1.94, 20.475], [7.309, 5.217, 17.952], [10.156, 8.006, 16.866], [8.2, 1.469, 21.717], [2.538, 4.06, 15.68], [9.598, 9.122, 23.802], [7.841, 7.166, 19.876], [6.557, 7.465, 18.256], [2.926, 8.765, 19.156], [8.667, 2.054, 19.823], [8.064, 8.1, 24.574], [8.35, 6.224, 22.036], [9.214, 5.151, 23.561], [5.731, 1.998, 22.574], [1.432, 7.421, 19.228], [2.754, 2.158, 22.925], [4.934, 5.438, 22.152], [8.339, 8.447, 17.759], [2.369, 5.064, 23.404], [3.018, 0.04, 24.166], [8.523, 9.055, 22.092], [6.425, 3.92, 22.419], [5.384, 3.19, 16.459], [2.41, 6.486, 20.807], [4.237, 5.09, 18.326], [10.297, 6.811, 24.047], [4.213, 8.978, 23.636], [5.838, 3.68, 18.232], [4.578, 9.003, 20.276], [4.671, 3.699, 24.481], [5.531, 0.059, 24.127], [8.058, 3.338, 23.465], [2.442, 0.784, 20.521], [5.342, 0.362, 20.794], [9.117, 5.608, 20.295], [4.286, 1.942, 18.577], [9.425, 1.843, 23.343], [9.998, 1.068, 10.824], [0.246, 0.394, 23.954], [1.583, 7.141, 17.212], [8.348, 2.459, 14.426], [6.867, 0.158, 22.501], [9.118, 4.971, 17.102], [0.257, 9.014, 18.71], [2.917, 7.392, 23.862], [1.727, 0.262, 22.433], [8.877, 3.313, 16.123], [1.333, 6.869, 22.655], [5.838, 8.812, 22.233], [0.337, 1.898, 21.847], [0.046, 5.062, 21.875], [0.875, 8.838, 22.77], [3.281, 9.26, 21.906], [1.705, 3.226, 16.327], [6.714, 1.537, 14.877], [8.038, 4.212, 11.176], [0.443, 9.495, 15.916], [2.718, 3.729, 20.76], [0.171, 3.092, 18.363], [0.862, 3.798, 17.39], [2.042, 0.268, 17.928], [5.716, 0.59, 16.903], [1.746, 5.975, 11.917], [3.593, 6.07, 16.251], [10.069, 6.295, 18.492], [4.677, 3.109, 14.223], [9.157, 6.515, 15.847], [10.478, 7.39, 20.761], [1.278, 0.398, 14.303], [6.746, 6.658, 14.417], [1.582, 1.903, 16.116], [8.166, 4.509, 13.709], [5.882, 8.32, 13.1]]}, "structure_after_r2SCAN": {"cell_angstrom": [10.5, 10.5, 30.0], "elements": "O O O Si O O Si Si O O O O O O Si O O Si Si O O O Si O O Si Si Si Si O O O Si Si O O O O O O O O O Si O Si O O O O O O Si Si Si O Si O Si O Si O O Si O Si Si O O O O O O O Hf Hf O O O Hf O O O Hf O Hf Hf O O O O Hf O Hf O O Hf O Hf O Hf O O Hf O Hf O O O O O O Hf O O O O Hf Hf Hf O O O O O Hf O Hf O O O Hf Hf Hf O O Hf O Hf O O O O O B O O O O B O La La O La O La O O La La O O O", "tags": "01010100010011000111100111110000001010000111001100110011100000001111001121211112211112222111111121111222212212222111221122211112121121122122112111111111111111111111", "positions_angstrom": [[1.491, 1.993, 9.049], [2.185, 3.873, 10.646], [9.067, 2.102, 5.543], [4.749, 8.841, 12.088], [9.126, 8.83, 7.7], [8.112, 4.162, 20.755], [10.117, 4.784, 8.424], [3.852, 3.66, 6.712], [1.049, 8.034, 7.767], [4.918, 8.371, 10.53], [8.272, 7.332, 5.7], [5.706, 0.946, 8.27], [7.936, 1.69, 12.121], [0.555, 10.079, 9.06], [5.2, 6.271, 7.326], [8.322, 10.027, 5.505], [3.523, 3.583, 8.272], [0.889, 0.801, 10.008], [8.924, 4.987, 12.284], [10.426, 4.323, 12.349], [8.997, 6.674, 12.193], [2.605, 4.09, 5.8], [10.39, 8.672, 8.703], [1.969, 0.398, 11.176], [0.711, 8.286, 12.248], [7.122, 2.921, 11.251], [8.656, 0.403, 11.38], [0.993, 4.776, 11.201], [1.323, 4.971, 6.174], [8.034, 4.657, 5.897], [4.728, 7.453, 6.32], [4.507, 6.543, 8.774], [7.152, 0.854, 9.021], [3.943, 8.838, 6.616], [2.433, 7.721, 10.182], [4.949, 4.838, 6.622], [10.419, 5.027, 9.986], [9.481, 3.463, 7.72], [6.614, 1.457, 5.824], [8.233, 0.871, 7.802], [0.058, 4.29, 5.434], [7.653, 10.354, 10.179], [8.96, 9.461, 12.117], [3.862, 7.882, 9.42], [1.112, 4.947, 7.802], [1.286, 8.006, 6.155], [7.125, 2.32, 9.752], [3.838, 1.942, 10.318], [4.82, 10.1, 6.19], [6.773, 6.34, 7.588], [5.817, 3.212, 12.074], [9.87, 7.942, 10.048], [9.26, 3.594, 6.103], [5.319, 1.043, 6.68], [2.794, 2.882, 9.515], [3.3, 8.173, 12.624], [3.418, 1.091, 11.638], [9.29, 6.03, 7.785], [9.034, 8.709, 6.076], [0.013, 8.662, 5.426], [8.076, 6.075, 6.704], [2.578, 8.879, 5.766], [1.52, 6.485, 5.677], [8.101, 0.973, 6.179], [3.795, 0.278, 16.235], [2.087, 7.557, 11.756], [9.7, 8.076, 11.653], [4.502, 10.446, 11.98], [3.565, 8.89, 8.195], [4.25, 2.17, 6.284], [3.092, 1.877, 12.992], [9.877, 1.367, 13.971], [7.172, 5.599, 23.765], [9.834, 4.047, 18.888], [4.46, 5.836, 23.865], [4.218, 5.501, 20.207], [5.355, 7.247, 19.795], [8.766, 0.269, 19.537], [5.038, 5.558, 14.345], [4.576, 1.933, 23.904], [8.484, 0.484, 23.907], [5.552, 3.862, 20.305], [7.347, 2.402, 18.477], [9.268, 8.946, 19.778], [5.912, 7.326, 16.372], [7.241, 7.526, 23.079], [1.678, 3.792, 22.296], [5.538, 7.549, 24.298], [0.258, 3.716, 23.884], [0.315, 2.008, 18.617], [5.941, 9.425, 18.488], [4.284, 2.123, 20.374], [7.467, 5.403, 17.847], [10.325, 8.131, 16.776], [8.427, 1.66, 21.617], [2.648, 4.208, 15.528], [9.834, 9.306, 23.7], [8.035, 7.338, 19.78], [6.751, 7.638, 18.159], [3.121, 8.969, 19.07], [8.849, 2.225, 19.714], [8.3, 8.284, 24.472], [8.587, 6.409, 21.934], [9.45, 5.336, 23.459], [5.967, 2.183, 22.472], [1.651, 7.614, 19.121], [2.99, 2.342, 22.823], [5.17, 5.623, 22.05], [8.521, 8.62, 17.66], [2.606, 5.248, 23.302], [3.255, 0.225, 24.064], [8.759, 9.24, 21.99], [6.662, 4.104, 22.317], [5.549, 3.376, 16.364], [2.63, 6.671, 20.709], [4.405, 5.263, 18.241], [10.533, 6.996, 23.945], [4.449, 9.163, 23.534], [6.021, 3.876, 18.125], [4.792, 9.18, 20.177], [4.907, 3.883, 24.379], [5.768, 0.244, 24.025], [8.295, 3.523, 23.363], [2.662, 0.968, 20.412], [5.559, 0.544, 20.687], [9.333, 5.791, 20.197], [4.457, 2.104, 18.473], [9.661, 2.028, 23.242], [10.0, 1.11, 10.788], [0.482, 0.578, 23.852], [1.784, 7.285, 17.131], [8.43, 2.552, 14.386], [7.104, 0.343, 22.399], [9.27, 5.126, 16.993], [0.458, 9.177, 18.594], [3.153, 7.576, 23.76], [1.963, 0.446, 22.331], [8.988, 3.453, 16.048], [1.57, 7.054, 22.553], [6.075, 8.997, 22.131], [0.57, 2.087, 21.746], [0.279, 5.242, 21.763], [1.112, 9.022, 22.668], [3.509, 9.454, 21.811], [1.809, 3.398, 16.195], [6.788, 1.643, 14.792], [8.069, 4.271, 11.109], [0.648, 9.594, 15.822], [2.938, 3.907, 20.661], [0.328, 3.284, 18.241], [0.998, 3.992, 17.258], [2.2, 0.462, 17.852], [5.839, 0.769, 16.832], [1.772, 5.991, 11.928], [3.729, 6.218, 16.155], [10.234, 6.48, 18.363], [4.752, 3.24, 14.152], [9.334, 6.655, 15.724], [10.692, 7.572, 20.644], [1.38, 0.541, 14.244], [6.879, 6.781, 14.336], [1.649, 2.08, 15.996], [8.161, 4.577, 13.646], [5.937, 8.402, 13.02]]}, "run_times": ["melt and quench of 2 cells with the learned potential PET-MAD, 64 runs (164 atoms): 2,073 to 5,187 s each on 4 vCPUs (AMD EPYC, Intel Xeon).", "r²SCAN relaxation, 127 runs (164 atoms): 141 to 1,256 s each on 16 vCPUs (AMD EPYC, Intel Xeon).", "HSE06 single point, 4 runs (164 atoms): 614 to 1,033 s each on 16 vCPUs (Intel Xeon)."]}